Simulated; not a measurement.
{"series": "Exchange of MeCp in Ir(MeCp)(chd) with a co-reactant, in the gas", "what_changes": "the co-reactant", "about": "These values are gathered from the members' own records, and the series may have further members that aren't given here. A pair of members is compared in the methods that have both. The methods disagree on it if two put it in opposite orders, each by more than any stated margin, and it's otherwise too close to tell if one is within that margin. Signs are counted likewise. A percentage is null where the mean size is within the margin. Agreement between methods doesn't show that they're right.", "quantities": [{"quantity": "the reaction's enthalpy at 298 K, in kJ/mol", "methods_and_checks": ["Single points, in Gaussian bases, on PBE0-D3(BJ) structures, with shared vibrational and spin–orbit terms. CCSD(T) is in a triple-zeta basis, with MP2's correction to quadruple zeta. A member may never have been made. The check that follows covers only the members that are marked as within it. On 30 measured exchange enthalpies (nearly all the mean, per ligand, of replacing all of a centre's halides, methyls or hydrides with HF or water), ωB97M-V is off by a mean of 5 kJ/mol (11%), and passes the marks that were set beforehand."], "members": [{"member": "H2, which leaves H on the centre and gives H–MeCp", "ωB97M-V": 252.6, "PBE0-D3(BJ)": 244.8, "r²SCAN-D4": 236.0, "ωB97M(2)": 277.5, "CCSD(T)": 251.6}, {"member": "HF, which leaves F on the centre and gives H–MeCp", "ωB97M-V": 184.0, "PBE0-D3(BJ)": 181.3, "r²SCAN-D4": 154.8, "ωB97M(2)": 205.1, "CCSD(T)": 186.0}, {"member": "NH3, which leaves NH2 on the centre and gives H–MeCp", "ωB97M-V": 200.5, "PBE0-D3(BJ)": 191.2, "r²SCAN-D4": 174.2, "ωB97M(2)": 216.6, "CCSD(T)": 193.6}, {"member": "H2O, which leaves OH on the centre and gives H–MeCp", "ωB97M-V": 195.0, "PBE0-D3(BJ)": 188.8, "r²SCAN-D4": 165.8, "ωB97M(2)": 212.0, "CCSD(T)": 191.2}], "agreement": {"margin": 4.0, "all methods": {"on_each_member's_sign": {"agree": 4, "disagree": 0}, "on_each_pair's_order": {"agree": 5, "disagree": 0, "too_close_to_tell": 1}}, "PBE0-D3(BJ) against ωB97M-V": {"on_each_member's_sign": {"agree": 4, "disagree": 0}, "on_each_pair's_order": {"agree": 5, "disagree": 0, "too_close_to_tell": 1}, "mean_difference": -6.5, "mean_absolute_difference_as_percent_of_the_mean_size": 3.1, "mean_absolute_difference_in_changes_between_members_as_percent_of_their_mean_size": 10.1}, "r²SCAN-D4 against ωB97M-V": {"on_each_member's_sign": {"agree": 4, "disagree": 0}, "on_each_pair's_order": {"agree": 6, "disagree": 0}, "mean_difference": -25.3, "mean_absolute_difference_as_percent_of_the_mean_size": 12.2, "mean_absolute_difference_in_changes_between_members_as_percent_of_their_mean_size": 19.3}, "ωB97M(2) against ωB97M-V": {"on_each_member's_sign": {"agree": 4, "disagree": 0}, "on_each_pair's_order": {"agree": 6, "disagree": 0}, "mean_difference": 19.8, "mean_absolute_difference_as_percent_of_the_mean_size": 9.5, "mean_absolute_difference_in_changes_between_members_as_percent_of_their_mean_size": 14.4}, "CCSD(T) against ωB97M-V": {"on_each_member's_sign": {"agree": 4, "disagree": 0}, "on_each_pair's_order": {"agree": 5, "disagree": 0, "too_close_to_tell": 1}, "mean_difference": -2.43, "mean_absolute_difference_as_percent_of_the_mean_size": 1.6, "mean_absolute_difference_in_changes_between_members_as_percent_of_their_mean_size": 14.0}}}, {"quantity": "the saddle point's enthalpy over the separate reactants at 298 K, in kJ/mol", "methods_and_checks": ["Single points, in Gaussian bases, on PBE0-D3(BJ) structures, with shared vibrational and spin–orbit terms. CCSD(T) is in a triple-zeta basis, with MP2's correction to quadruple zeta. A member may never have been made. The check that follows covers only the members that are marked as within it. A check on 9 measured activation energies (of β-hydride elimination from alkyls of B, Al and Ga, and of the decay of SiH4, Si2H6 and GeH4) missed its marks, as only 5 gave a saddle in PBE0. With ωB97M-V added for such saddles, 9 of the same cases give one, and ωB97M-V is off by a mean of 10 kJ/mol (6.3%), and most on Si2H6, whose saddle lies under its products. Its changes between like molecules are 83% off, and too few are clear for a verdict. Any complex of the two reactants isn't calculated here. Where a Lewis acid meets a base such as NH3 or H2O, the barrier from their complex can be higher by 100 kJ/mol or more."], "members": [{"member": "H2, which leaves H on the centre and gives H–MeCp", "note": "In enthalpy the saddle lies below the separate products, so parting those takes more than this barrier. Oxidative addition followed by reductive elimination, a common path on a centre with d electrons to spare, wasn't searched.", "ωB97M-V": 158.0, "PBE0-D3(BJ)": 143.5, "r²SCAN-D4": 132.3, "ωB97M(2)": 160.7, "CCSD(T)": 154.0}, {"member": "HF, which leaves F on the centre and gives H–MeCp", "note": "In enthalpy the saddle lies below the separate products, so parting those takes more than this barrier.", "ωB97M-V": 137.2, "PBE0-D3(BJ)": 126.7, "r²SCAN-D4": 97.4, "ωB97M(2)": 145.6, "CCSD(T)": 146.8}, {"member": "NH3, which leaves NH2 on the centre and gives H–MeCp", "note": "In enthalpy the saddle lies below the separate products, so parting those takes more than this barrier.", "ωB97M-V": 175.3, "PBE0-D3(BJ)": 149.6, "r²SCAN-D4": 128.2, "ωB97M(2)": 173.4, "CCSD(T)": 166.9}, {"member": "H2O, which leaves OH on the centre and gives H–MeCp", "note": "In enthalpy the saddle lies below the separate products, so parting those takes more than this barrier.", "ωB97M-V": 167.1, "PBE0-D3(BJ)": 149.5, "r²SCAN-D4": 122.6, "ωB97M(2)": 169.1, "CCSD(T)": 166.2}], "agreement": {"margin": 4.0, "all methods": {"on_each_member's_sign": {"agree": 4, "disagree": 0}, "on_each_pair's_order": {"agree": 3, "disagree": 2, "too_close_to_tell": 1}}, "PBE0-D3(BJ) against ωB97M-V": {"on_each_member's_sign": {"agree": 4, "disagree": 0}, "on_each_pair's_order": {"agree": 5, "disagree": 0, "too_close_to_tell": 1}, "mean_difference": -17.1, "mean_absolute_difference_as_percent_of_the_mean_size": 10.7, "mean_absolute_difference_in_changes_between_members_as_percent_of_their_mean_size": 39.5}, "r²SCAN-D4 against ωB97M-V": {"on_each_member's_sign": {"agree": 4, "disagree": 0}, "on_each_pair's_order": {"agree": 4, "disagree": 2}, "mean_difference": -39.3, "mean_absolute_difference_as_percent_of_the_mean_size": 24.6, "mean_absolute_difference_in_changes_between_members_as_percent_of_their_mean_size": 55.8}, "ωB97M(2) against ωB97M-V": {"on_each_member's_sign": {"agree": 4, "disagree": 0}, "on_each_pair's_order": {"agree": 6, "disagree": 0}, "mean_difference": 2.8, "mean_absolute_difference_as_percent_of_the_mean_size": 2.4, "mean_absolute_difference_in_changes_between_members_as_percent_of_their_mean_size": 25.6}, "CCSD(T) against ωB97M-V": {"on_each_member's_sign": {"agree": 4, "disagree": 0}, "on_each_pair's_order": {"agree": 5, "disagree": 0, "too_close_to_tell": 1}, "mean_difference": -0.925, "mean_absolute_difference_as_percent_of_the_mean_size": 3.6, "mean_absolute_difference_in_changes_between_members_as_percent_of_their_mean_size": 46.3}}}]}